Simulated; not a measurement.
{"formula": "IrSbSe", "space_group": "P2_13", "property": "surface energy and band edges", "of": {"face": "(1 1 0)", "termination": "Se, with Ir2SbSe at 1.05 Å beneath it as cut"}, "method": {"name": "r²SCAN on a slab, with HSE06 for the band edges that are marked so", "program": "dft", "known_error": "In our tests on ten faces, ionisation energies were on average 0.4 eV off in HSE06 and 0.8 in r²SCAN, and up to 1.1 and 1.7 too low (MgO), and seven faces' affinities 0.3 and 0.4 eV off on average, and up to 0.9 and 1.2; the surface energy is untested."}, "notes": ["The band edges are the crystal's own, and leave out the face's states in the gap.", "The cut parts a slightly buckled plane of atoms, and a face that ends in the whole plane can have very different values.", "The cut breaks 10.9 Ir–Se (2.57 Å) and 3.6 Ir–Sb (2.61 Å) bonds per nm², for the two new faces together.", "The slab is bare and stoichiometric. A learned potential (PET-OMat) chose its cut and starting positions, from which r²SCAN relaxed it, with its middle held. A reconstruction may have been missed.", "The values leave out spin–orbit coupling.", "The remaining notes are on the crystal's structure and ground state.", "The gap in r²SCAN is typically 20 to 30% too narrow, by our tests."], "caution": "Some of these results are doubtful; see the notes after them.", "structure": {"cell": {"a": 6.229}, "sites": [["Ir", "4a", 0.254, 0.254, 0.254], ["Sb", "4a", 0.626, 0.626, 0.626], ["Se", "4a", 0.8703, 0.8703, 0.8703]], "relaxed_in": "r²SCAN", "starting_structure": "a calculated one from the Materials Project", "slab": {"atoms": 60, "thickness_A": 22.0, "surface_cell": {"a": 6.23, "b": 8.81, "gamma": 90.0}}}, "values": {"surface_energy_J_per_m2": 1.53, "ionisation_energy_eV": 5.32, "electron_affinity_eV": 3.85, "ionisation_energy_hse06_eV": 5.47, "electron_affinity_hse06_eV": 3.57, "gap_at_face_eV": 0.11, "filled_surface_states_above_valence_top_eV": 0.73, "empty_surface_states_below_conduction_bottom_eV": 0.64, "tensile_surface_stress_averaged_over_directions_N_per_m": 0.7, "outer_atoms_move_out_from_slab_middle_A": {"Se": -0.02}}, "ground_state": {"method": "r²SCAN", "program": "dft", "energy_above_hull_meV_per_atom": 0, "magnetic_order": "none"}, "notes_on_the_results": {"notes": ["The band edges in HSE06 rest on its gap for the crystal, of 1.91 eV. In our tests on eight semiconductors of Ru or Ir, HSE06's gaps were 0.3 eV wider than measured on average, and r²SCAN's were the nearer in six.", "HSE06 was run on a mesh that is coarse for a slab with no gap, so its band edges are less sure.", "Another cut of this face gives 1.5 J/m²."]}, "run_times": {"this_property": ["The learned potential PET-OMat, first guess at the structure, which DFT may not use (12 atoms): 14 s on 4 vCPUs (AMD EPYC).", "The learned potential PET-OMat, screening and relaxations of candidate slabs, 3 runs (at most 128 atoms): from 45 s (1 face) to 2.9 min (8 faces) on 16 vCPUs, summing to 5.2 min.", "r²SCAN relaxation in a fixed cell, 2 runs (cell with vacuum): 59 s (24 atoms, 9 k-points, 5 steps) and 68 s (36 atoms, 6 k-points, 6 steps) on 4 vCPUs.", "r²SCAN relaxation in a fixed cell (36 atoms, 30 k-points, cell with vacuum, 4 steps): 5 s on one H100 GPU.", "r²SCAN single point, 4 runs: from 30 s (12 atoms, 150 k-points) to 2.5 min (12 atoms, 945 k-points) on 4 vCPUs, summing to 5.4 min.", "r²SCAN single point (36 atoms, 63 k-points, cell with vacuum): 5 s on one H100 GPU.", "r²SCAN relaxation in a fixed cell, 7 runs (cell with vacuum): from 40 s (48 atoms, 6 k-points, 6 steps) to 3.5 min (72 atoms, 18 k-points, 7 steps) on 16 vCPUs (AMD EPYC), summing to 11 min.", "r²SCAN single point, 8 runs (cell with vacuum): from 23 s (36 atoms, 12 k-points) to 4.2 min (72 atoms, 36 k-points) on 16 vCPUs (AMD EPYC), summing to 11 min.", "r²SCAN single point, 3 runs: from 23 s (12 atoms, 160 k-points) to 65 s (36 atoms, 6 k-points, cell with vacuum) on 4 vCPUs (AMD EPYC), summing to 2.0 min.", "r²SCAN single point with band energies, 4 runs (cell with vacuum): from 49 s (36 atoms, 25 k-points, bands at 16 k-points) to 5.5 min (60 atoms, 63 k-points, bands at 16 k-points) on 16 vCPUs (AMD EPYC), summing to 13 min.", "r²SCAN single point with band energies, 2 runs (12 atoms, bands at 1 k-point): 8 s (32 k-points) and 9 s (54 k-points) on 4 vCPUs (AMD EPYC).", "HSE06 single point with band energies (12 atoms, 54 k-points, bands at 4 k-points): 45 s on 16 vCPUs (AMD EPYC).", "HSE06 single point, 4 runs (cell with vacuum): from 59 s (24 atoms, 9 k-points) to 8.5 min (48 atoms, 8 k-points) on 16 vCPUs (AMD EPYC), summing to 15 min.", "Together these used 16 vCPU-hours and 11 s of an H100.", "These runs were for 4 cuts of its faces together."]}}